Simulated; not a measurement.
{"formula": "TaCr3Ga2C2", "space_group": "P3m1", "property": "relaxed structure and formation energy", "method": {"name": "r²SCAN", "program": "dft", "known_error": "On magnetic metals in our tests, it missed measured formation enthalpies by 0.08 eV per atom and volumes by 2% on average. Its competing phases and elements may have used any of our builds. Put on one zero, their energies agreed within 0.13 meV per atom in nine of ten, but about one magnetic run in fifty ended in another state."}, "notes": ["A learned potential took the relaxation's first steps, and DFT finished it. No distortion of lower symmetry was looked for, except any that an order of spins or orbitals brings, so the crystal may be unstable against one.", "The values with spin–orbit coupling rest on a further run, with no atom moved and the spins started along c. All the others leave it out.", "The hull is built from a list of measured and predicted phases of these elements, in the same method. Most of those were relaxed by a learned potential and then loosely by DFT, which in a few left the potential's cell as it was.", "In our tests the cohesive energies of 22 transition metals missed by 0.4 eV per atom on average, and a compound carries its elements' errors in proportion.", "The states at the Fermi level are averaged over about 0.1 eV.", "A label such as Cr1 counts that element's sites, in the structure's order.", "The formation energy is relative to bcc Ta, antiferromagnetic bcc Cr, α-Ga and graphite.", "Our list of phases has no other structure of this formula, so none was compared.", "r²SCAN puts the magnetic metals Cr, Fe and Co too low in energy beside many of their compounds, so one that has been made can seem unstable, most of all where that element is among its competing phases. In our tests, the formation energies of CoSb, Co₂P, Zr₂Co, HfCo₂, FeGe, FeSi and Cr₃Si lay about 0.1 to 0.2 eV per atom above measured ones, but those of Pt's alloys with Cr or Fe (CrPt₃, FePt, FePt₃ and Fe₃Pt) lay about as far below.", "r²SCAN can give a metal moments that are too large, or that the real one lacks, and can choose the wrong order."], "caution": "Some of these results are doubtful; see the notes after them.", "structure": {"cell": {"a": 3.008, "c": 12.812}, "sites": [["Ta", "1a", 0, 0, 0], ["Cr", "1a", 0, 0, 0.3374], ["Cr", "1b", "1/3", "2/3", 0.4966], ["Cr", "1b", "1/3", "2/3", 0.8205], ["Ga", "1a", 0, 0, 0.6588], ["Ga", "1b", "1/3", "2/3", 0.1735], ["C", "1c", "2/3", "1/3", 0.4169], ["C", "1c", "2/3", "1/3", 0.8955]], "relaxed_in": "r²SCAN", "before_relaxation": {"source": "a calculated one from the Open Quantum Materials Database", "space_group": "P3m1", "cell": {"a": 2.965, "c": 12.708}, "sites": [["Ta", "1a", 0, 0, 0], ["Cr", "1a", 0, 0, 0.3364], ["Cr", "1b", "1/3", "2/3", 0.4957], ["Cr", "1b", "1/3", "2/3", 0.8187], ["Ga", "1a", 0, 0, 0.6563], ["Ga", "1b", "1/3", "2/3", 0.179], ["C", "1c", "2/3", "1/3", 0.4165], ["C", "1c", "2/3", "1/3", 0.8944]]}}, "values": {"formation_energy_eV_per_atom": -0.206, "energy_above_hull_meV_per_atom": 49, "cohesive_energy_eV_per_atom": 5.12, "band_gap_eV": 0.0, "states_at_fermi_level_per_eV_per_atom": 0.24, "unenhanced_sommerfeld_coefficient_mJ_per_K2_per_mol_of_atoms": 0.57, "density_g_per_cm3": 8.28, "volume_Å3_per_atom": 12.55, "magnetic_order": "ferrimagnetic", "kind_of_order_is_decided_in_this_method": false, "net_moment_μB_per_formula_unit": 1.47, "formation_energy_with_spin_orbit_eV_per_atom": -0.207, "band_gap_with_spin_orbit_eV": 0.0, "states_at_fermi_level_with_spin_orbit_per_eV_per_atom": 0.25, "dimensions_of_bonding": 3, "is_polar": true, "nearest_neighbours_Å": {"Cr–C": 1.98, "Ta–C": 2.19, "Cr–Ga": 2.7}, "neighbours": {"Ta": "3 C at 2.19 Å, 3 Ga at 2.82 Å, 3 Cr at 2.88 Å and 6 Ta at 3.01 Å", "Cr1 and Cr2": "3 C at 2.01 to 2.02 Å, 9 Cr (3 at 2.68 and 6 at 3.01 Å) and 3 Ga at 2.71 to 2.72 Å", "Cr3": "3 C at 1.98 Å, 3 Ga at 2.70 Å, 3 Ta at 2.88 Å and 6 Cr at 3.01 Å", "Ga1": "6 Cr (3 at 2.70 and 3 at 2.71 Å) and 6 Ga at 3.01 Å [anticuboctahedron]", "Ga2": "3 Cr at 2.72 Å, 3 Ta at 2.82 Å and 6 Ga at 3.01 Å [anticuboctahedron]", "C1": "6 Cr (3 at 2.01 and 3 at 2.02 Å) [CCr₆ octahedron, angles 83 to 97°]", "C2": "3 Cr at 1.98 Å and 3 Ta at 2.19 Å [CCr₃Ta₃ octahedron, angles 87 to 99°]"}, "lowest_mixture_of_other_formulas": [{"formula": "Cr2GaC", "space_group": "P6_3/mmc", "share_of_atoms": 0.5, "formation_energy_eV_per_atom": -0.105, "structure_is_from": "the Materials Project"}, {"formula": "TaC", "space_group": "Fm-3m", "share_of_atoms": 0.25, "formation_energy_eV_per_atom": -0.688, "structure_is_from": "the Materials Project"}, {"formula": "CrGa", "space_group": "P4/mmm", "share_of_atoms": 0.25, "formation_energy_eV_per_atom": -0.126, "structure_is_by_analogy": true}], "energy_above_that_mixture_meV_per_atom": 49}, "notes_on_the_results": {"notes": ["Through its 3 C, Ta shares edges with 3 Cr, and corners with 6 Ta (Ta–C–Ta 87°) and 3 Cr. Through their 3 C, Cr1 and Cr2 each share edges with 3 Cr, and corners with 9 Cr (Cr–C–Cr 97 to 180°). Through its 3 C, Cr3 shares edges with 3 Ta, and corners with 3 Ta and 6 Cr (Cr–C–Cr 99°). That count leaves out Ga.", "The magnetic order is undecided, since the lowest states are too close to rank with confidence.", "Its electrons could fill whole bands, but these overlap the next by at least 0.83 eV."]}, "run_times": {"relaxation_and_ground_state": ["The learned potential PET-OMat, first guess at the structure, which DFT may not use (8 atoms): 13 s on 4 vCPUs (AMD EPYC).", "r²SCAN single point, 11 runs (8 atoms): from 9 s (441 k-points, light settings) to 24 s (441 k-points, spin-polarised, light settings) on 4 vCPUs (AMD EPYC), summing to 3.0 min.", "r²SCAN single point, 10 runs (spin-polarised): from 13 s (16 atoms, 338 k-points, light settings) to 42 s (16 atoms, 384 k-points, light settings) on 16 vCPUs (AMD EPYC), summing to 3.8 min.", "r²SCAN relaxation (8 atoms, 441 k-points, spin-polarised, 6 steps): 1.9 min on 16 vCPUs (AMD EPYC).", "r²SCAN single point, 5 runs (8 atoms, spin-polarised): from 75 s (576 k-points, light settings) to 2.1 min (972 k-points) on 4 vCPUs (AMD EPYC), summing to 8.1 min.", "r²SCAN single point, 5 runs (16 atoms, spin-polarised, light settings): from 2.9 min (288 k-points) to 12 min (384 k-points) on 16 vCPUs (AMD EPYC), summing to 30 min.", "r²SCAN relaxation, 7 runs (spin-polarised): from 13 s (8 atoms, 441 k-points, 6 steps) to 69 s (16 atoms, 240 k-points, 9 steps) on 16 vCPUs (AMD EPYC), summing to 4.2 min.", "r²SCAN single point with band energies (8 atoms, 1,156 k-points, bands at 259 k-points, spin-polarised): 19 s on 16 vCPUs (AMD EPYC).", "r²SCAN single point with density of states (8 atoms, 225 k-points, 1,800-point k-mesh for the density of states, spin-polarised): 11 s on 16 vCPUs (AMD EPYC).", "r²SCAN+SOC single point with density of states (8 atoms, 225 k-points, 1,800-point k-mesh for the density of states): 38 s on 16 vCPUs (AMD EPYC).", "Together these used 12 vCPU-hours."]}}